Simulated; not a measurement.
{"formula": "Li4TiOsO6", "space_group": "C2", "property": "Bader charges", "method": {"name": "r²SCAN, with Bader's analysis of the density", "program": "our DFT code", "known_error": "In our tests on over 100 crystals, our DFT code's and VASP's mean charges of an element differed by 0.01 e in the median, and by about 0.3 e at most, in perchlorates, where our DFT code's match a calculation with all the electrons."}, "notes": ["A Bader charge is not an oxidation state: in a salt it's usually smaller, and in an alloy it also counts how the atoms share the space.", "Our own script averages the atoms' charges, and gives any maximum of the density on a bond between two like atoms of a non-metal or metalloid to those atoms.", "The values leave out spin–orbit coupling.", "The remaining notes are on the crystal's structure and ground state.", "With spin–orbit coupling a gap in r²SCAN is usually too narrow, so it needn't be nearer the real one than the gap without.", "The magnetic orders were compared without spin–orbit coupling, which is strong on Os, and can change which is lowest.", "r²SCAN can choose the wrong magnetic order, or give one to a crystal that really has none."], "caution": "The crystal's structure or ground state is in some doubt; see the notes after the results.", "values": {"mean_charges_e": {"Li": 0.9, "Ti": 2.2, "Os": 1.94, "O": -1.29}, "mean_basin_volumes_Å3": {"Li": 2.9, "Ti": 6.9, "Os": 11.4, "O": 12.8}}, "structure": {"cell": {"a": 5.083, "b": 8.584, "c": 5.147, "beta": 108.74}, "sites": [["Li", "2a", 0, 0, 0], ["Li", "2a", 0, 0.323, 0], ["Li", "2a", 0, 0.6601, 0], ["Li", "2b", 0, 0.1593, 0.5], ["Ti", "2b", 0, 0.8092, 0.5], ["Os", "2b", 0, 0.5022, 0.5], ["O", "4c", 0.2423, 0.8345, 0.2751], ["O", "4c", 0.2455, 0.4882, 0.2752], ["O", "4c", 0.2447, 0.6636, 0.7544]], "relaxed_in": "r²SCAN", "starting_structure": "a calculated one from the Open Quantum Materials Database"}, "ground_state": {"method": "r²SCAN", "program": "our DFT code", "energy_above_hull_meV_per_atom": 41, "magnetic_order": "antiferromagnetic"}, "notes_on_the_results": {"notes": ["The remaining notes are on the crystal's structure and ground state.", "Without a U, the gap in r²SCAN of a compound with moments on an open d shell can be several times too narrow.", "By the formula's charges, its Os has four 5d electrons, and in an octahedron spin–orbit coupling usually leaves such an ion with no moment (J = 0). So the real crystal may well have no moments on Os, and no order of them. In our tests K₂OsBr₆ and Ba₂YIrO₆ kept their moments even with the coupling, though both are really non-magnetic (Warzanowski et al., doi:10.1103/PhysRevB.108.125120, 2023; and Hammerath et al., arXiv:1707.06027, 2017)."]}, "run_times": {"this_property": ["Our DFT code, r²SCAN single point with Bader charges (24 atoms, 224 k-points, spin-polarised): 1.8 min on 16 vCPUs (Intel Xeon)."]}}